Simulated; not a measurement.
{"formula": "Nb3VC2As2", "space_group": "P3m1", "property": "plasma frequency and Fermi velocity", "method": {"name": "r²SCAN", "program": "The DFT code and BoltzTraP2 26.3.1", "known_error": "In our tests on 28 metals, its plasma frequencies missed the measured ones by 13% in the median and were mostly too high, most of all in the magnets Fe and FeSn, at 1.7 and 2.6 times the measured."}, "notes": ["BoltzTraP2 interpolated the bands from 216 irreducible k-points. The sums over the Fermi surface are at 300 K, without spin–orbit coupling. The plasma frequency is Drude's, unscreened. All electrons are taken to have one mean free path λ, which isn't calculated. Correlations that make electrons heavier are left out."], "values": {"plasma_frequency_eV": 4.54, "rms_fermi_velocity_1e5_m_per_s": 5.25, "resistivity_times_mean_free_path_1e-16_ohm_m2": 13.0, "lowest_plasma_frequency_eV": 4.35, "highest_plasma_frequency_eV": 4.88, "resistivity_times_mean_free_path_along_best_axis_1e-16_ohm_m2": 11.8, "resistivity_times_mean_free_path_along_worst_axis_1e-16_ohm_m2": 13.7}, "structure": {"cell": {"a": 3.292, "c": 11.706}, "sites": [["Nb", "1a", 0, 0, 0], ["Nb", "1a", 0, 0, 0.319], ["Nb", "1b", "1/3", "2/3", 0.5144], ["V", "1b", "1/3", "2/3", 0.8203], ["C", "1c", "2/3", "1/3", 0.4167], ["C", "1c", "2/3", "1/3", 0.9016], ["As", "1a", 0, 0, 0.6744], ["As", "1b", "1/3", "2/3", 0.1596]], "relaxed_in": "r²SCAN", "starting_structure": "a calculated one from the Open Quantum Materials Database"}, "ground_state": {"method": "r²SCAN", "program": "dft", "energy_above_hull_meV_per_atom": 36, "magnetic_order": "none"}, "notes_on_the_results": {"notes": ["The plasma frequency is 4.35 eV in the ab plane and 4.88 along c, with a root mean square of 4.54. On their own k-mesh, these sums have 0.39 states per eV and atom at the Fermi level.", "The resistivity times λ is 13.7 × 10⁻¹⁶ Ω m² in the ab plane and 11.8 along c, with a harmonic mean of 13.0."]}, "run_times": {"this_property": ["r²SCAN single point with band energies (8 atoms, 576 k-points, bands at 88 k-points): 20 s on 4 vCPUs (AMD EPYC).", "r²SCAN single point with band energies, 2 runs (8 atoms, 576 k-points): 10 s (bands at 216 k-points) and 16 s (bands at 320 k-points) on 16 vCPUs (AMD EPYC).", "BoltzTraP2, band interpolation and Boltzmann transport, 2 runs (8 atoms): 4 s (5 bands, 216 irreducible k-points) and 5 s (4 bands, 88 irreducible k-points) on 4 vCPUs (Intel Xeon).", "Together these used 8.9 vCPU-minutes."]}}